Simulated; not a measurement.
{"material": "amorphous Ge₂₄In₂₀Te₅₆", "nominal_atomic_percent": {"Ge": 24.0, "In": 20.0, "Te": 56.0}, "how_its_cells_were_made": "A learned potential (a NEP) cooled 6 melts of about 100 atoms (starting temperature 1200 K) at 0.7 to 2.1 K/ps, under 0.3 GPa, and another, PET-MAD, annealed them. VASP, in r²SCAN+rVV10 without spin, then relaxed each glass's atoms and volume at 0 K. The melts were cooled under a load, which was chosen to bring six trial glasses near their measured densities. So fast a quench leaves more disorder than a real glass has, and the composition may really crystallise or unmix.", "cells": 6, "density": {"method": "The volume that VASP's r²SCAN+rVV10 gave after the learned potential's quench.", "known_error": "It was about 4% under the measured density in 32 chalcogenide glasses and films.", "g_per_cm3": 5.72}, "thermal_conductivity": {"method": "Calculated by the harmonic theory of Allen and Feldman, in r²SCAN+rVV10 without spin, by our plane-wave PAW DFT code. That relaxed each cell's atoms again at its volume, to 0.003 eV/Å, and found its force constants by perturbation theory, at 300 eV and Γ. They were interpolated to 4×4×4 wavevectors, with the long-ranged forces of the Born charges. Those forces are left out in cells 2, 3, 4 and 6, where the filled and empty levels at that k-point, which may be a defect's, lie within 0.5 eV, and the levels there are smeared by 0.05 eV. A mode's diffusivity sums its couplings to the others by the heat flux, and we gave that sum's delta function a Gaussian's standard deviation of 0.31 to 0.32 meV, which is four spacings of the lower half of the modes. The modes have Bose–Einstein statistics, and the structure is frozen at every temperature. Anharmonicity, the long free paths of sound waves, any electrons' heat and a film's interfaces are left out.", "known_error": "It usually reads low, and it failed its check on changes. For about 35 chalcogenide glasses and films at room temperature, it gave a median of about 0.75 of the measured value, and 0.6 to 1.15 for eight in ten. Most bulk selenides read about 0.7, as did Ge₂Sb₂Te₅, the best-measured film, while one laboratory's films and two Te-rich glasses mostly read high. It followed the changes among bulk Ge–Ga–Se glasses, but among like tellurides it did worse than assuming none. Other temperatures are unchecked, and many such glasses soften or crystallise below 600 K.", "numerical_tests": "In tests on about ten chalcogenide cells, another k-point moved the value at 300 K by up to 4%, and the recommended 500 eV by about 1% at most. Leaving out the Born charges' forces lowered it by 2 to 6%. VASP's force constants, with our own sum, gave 7% more in one cell. Twice the atoms moved GeSe₂'s by −1 ± 3%.", "cautions": ["Some of these results are doubtful; see the notes after them."], "at_300_k_w_per_m_k": 0.155, "its_standard_error_over_the_cells": 0.007, "by_cell_at_300_k_w_per_m_k": {"1": 0.143, "2": 0.183, "3": 0.148, "4": 0.144, "5": 0.142, "6": 0.168}, "thermal_diffusivity_at_300_k_mm2_per_s": 0.124, "by_temperature_w_per_m_k": {"100 K": 0.144, "150 K": 0.15, "200 K": 0.153, "250 K": 0.154, "300 K": 0.155, "400 K": 0.155, "500 K": 0.156, "600 K": 0.156}, "notes_on_the_results": {"cautions": ["In cell 2, the Bragg reflections are near or over our limit for a glass, so there may be some crystalline order."]}}, "minimum_thermal_conductivity": {"method": "Cahill and Pohl's formula, for comparison, with the speeds of sound from Voigt's averages of VASP's r²SCAN+rVV10 elastic constants. For those a learned potential proposed how the ions follow a strain.", "known_error": "It reads high. For about 35 chalcogenides, the value at 300 K was a median 1.3 times the measured one, and 1.1 to 2.1 for eight in ten. Such cells' Young's moduli average about 14% under the measured ones, so the speeds are probably a little low.", "longitudinal_and_transverse_speeds_km_per_s": [2.54, 1.39], "at_300_k_w_per_m_k": 0.29, "at_high_temperature_w_per_m_k": 0.29}, "thermodynamics": {"method": "Our harmonic sums over the same r²SCAN+rVV10 modes of our DFT code, at constant volume.", "known_error": "They weren't checked against measurements. They leave out anharmonicity, expansion, the glass transition and the configurational entropy.", "heat_capacity_j_per_g_k": {"100 K": 0.181, "150 K": 0.202, "200 K": 0.21, "250 K": 0.215, "300 K": 0.217, "400 K": 0.22, "500 K": 0.221, "600 K": 0.222}, "vibrational_entropy_at_300_k_j_per_k_and_mole_of_atoms": 47.3, "zero_point_energy_mev_per_atom": 19.3}, "vibrations": {"method": "Our sums over the same harmonic r²SCAN+rVV10 modes and Allen–Feldman diffusivities of our DFT code, with the cells pooled. A participation ratio is 1 where all atoms share a mode's energy equally.", "known_error": "They weren't checked against measurements. In four cells of various glasses, VASP's wavenumbers agreed within about 5 cm⁻¹ (root mean square). So small a cell describes the lowest band poorly, and overstates a localised mode's participation ratio.", "columns": ["per cent of the modes", "their mean diffusivity in mm²/s", "per cent of the conductivity at 300 K", "their mean participation ratio at Γ", "per cent of the infrared intensity at Γ, by the Born charges of cells 1 and 5"], "by_wavenumber_per_cm": {"0 to 20": [2.2, 0.571, 10.2, 0.31, 0.5], "20 to 40": [11.5, 0.274, 26.0, 0.49, 3.2], "40 to 60": [16.0, 0.199, 26.2, 0.51, 4.6], "60 to 80": [13.8, 0.145, 16.4, 0.46, 6.8], "80 to 100": [7.9, 0.079, 5.1, 0.29, 8.4], "100 to 120": [8.7, 0.069, 4.8, 0.27, 16.2], "120 to 140": [9.5, 0.054, 4.1, 0.25, 14.3], "140 to 160": [10.1, 0.045, 3.6, 0.23, 18.0], "160 to 180": [9.5, 0.038, 2.8, 0.2, 15.1], "180 to 200": [5.3, 0.014, 0.6, 0.09, 5.9], "200 to 220": [2.8, 0.006, 0.1, 0.04, 4.4], "220 to 240": [1.7, 0.002, 0.0, 0.03, 2.2], "240 to 260": [0.7, 0.004, 0.0, 0.03, 0.4], "260 to 280": [0.2, 0.0, 0.0, 0.02, 0.2]}}, "notes_on_the_results": {"remarks": ["2 of the 6 melts showed Bragg peaks at first, and ended amorphous only when cooled again, faster."]}, "run_times": ["r²SCAN+rVV10 relaxation, perturbation theory with a field and Allen–Feldman sums in our DFT code, 2 runs (100 atoms): 2,586 to 2,886 s each on 16 vCPUs (AMD EPYC).", "r²SCAN+rVV10 relaxation, perturbation theory and Allen–Feldman sums in our DFT code, 4 runs (100 atoms): 941 to 2,836 s each on 16 vCPUs (AMD EPYC)."]}